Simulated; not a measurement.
{"formula": "C6H5IO", "space_group": "P2_12_12_1", "property": "Bader charges", "method": {"name": "r²SCAN+rVV10, with Bader's analysis of the density", "program": "our DFT code", "known_error": "In our tests on over 100 crystals, our DFT code's and VASP's mean charges of an element differed by 0.01 e in the median, and by about 0.3 e at most, in perchlorates, where our DFT code's match a calculation with all the electrons."}, "notes": ["Sites are numbered by element in the order of the structure's list, and are given only where an element's atoms differ by 0.05 e or more.", "A Bader charge is not an oxidation state: in a salt it's usually smaller, and in an alloy it also counts how the atoms share the space.", "Our own script averages the atoms' charges, and gives any maximum of the density on a bond between two like atoms of a non-metal or metalloid to those atoms.", "The values leave out spin–orbit coupling.", "The remaining notes are on the crystal's structure and ground state.", "In a crystal of molecules, the gap in r²SCAN+rVV10 was typically 35 to 45% narrower than by G₀W₀ in our tests."], "structure": {"cell": {"a": 4.567, "b": 9.433, "c": 14.515}, "sites": [["C", "4a", 0.015, 0.3122, 0.1563], ["C", "4a", 0.0855, 0.5587, 0.0537], ["C", "4a", 0.0974, 0.0608, 0.3693], ["C", "4a", 0.1276, 0.9364, 0.319], ["C", "4a", 0.2007, 0.3144, 0.0804], ["C", "4a", 0.238, 0.4369, 0.0289], ["H", "4a", 0.013, 0.7161, 0.3039], ["H", "4a", 0.0483, 0.24, 0.4944], ["H", "4a", 0.1188, 0.5605, 0.4693], ["H", "4a", 0.2099, 0.1574, 0.3497], ["H", "4a", 0.1819, 0.781, 0.5612], ["O", "4a", 0.1236, 0.6769, 0.0001], ["I", "4a", 0.1263, 0.0645, 0.6966]], "relaxed_in": "r²SCAN+rVV10", "starting_structure": "a measured one from the Crystallography Open Database"}, "values": {"mean_charges_e": {"C": 0.03, "H": 0.19, "O": -1.24, "I": 0.11}, "charges_of_unlike_sites_e": {"C1": 0.01, "C2": 0.48, "C3": 0.01, "C4": -0.26, "C5": -0.03, "C6": -0.02, "H1": 0.07, "H2": 0.65, "H3": 0.07, "H4": 0.08, "H5": 0.07}, "mean_basin_volumes_Å3": {"C": 10.9, "H": 5.7, "O": 15.6, "I": 46.8}}, "ground_state": {"method": "r²SCAN+rVV10", "program": "our DFT code", "energy_above_hull_meV_per_atom": 210, "magnetic_order": "none"}, "notes_on_the_results": {"notes": ["The remaining notes are on the crystal's structure and ground state.", "Its volume ends 5% smaller than in the measured structure from which it began. The calculation leaves out thermal and zero-point expansion."]}, "run_times": {"this_property": ["Our DFT code, r²SCAN+rVV10 single point with Bader charges (52 atoms, 60 k-points): 27 s on 16 vCPUs (AMD EPYC)."]}}